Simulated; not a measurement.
{"formula": "Mg5O(OH)8", "space_group": "P-3m1", "property": "electric field gradients and quadrupole couplings", "method": {"name": "r²SCAN+rVV10", "program": "dft", "known_error": "In our tests on 74 crystals, 83 quadrupole couplings of various elements lay typically 10% from the measured ones, and within 25% four times in five, though small ones can be far off."}, "notes": ["The gradients are for atoms at rest. Vzz is the tensor's principal value of largest size. A coupling is the size of eQVzz/h, for the isotope's tabulated quadrupole moment Q (Stone, IAEA, INDC(NDS)-0833, 2021). A site's number counts its element's sites in the structure's order.", "Our tests had no ²H. Where water or a CH₃, NH₃ or NH₄ group turns, a measured coupling is an average, and can be far smaller.", "The remaining notes are on the crystal's structure and ground state.", "The gap in r²SCAN+rVV10 is typically 20 to 30% too narrow, by our tests."], "values": {"sites": {"Mg1": {"Vzz_1e21_V_per_m2": 0.45, "asymmetry": 0.0, "Vzz_axis": "along c", "isotope": "25Mg", "quadrupole_coupling_size_MHz": 2.17, "highest_NQR_line_MHz": 0.651}, "Mg2": {"Vzz_1e21_V_per_m2": 0.46, "asymmetry": 0.0, "Vzz_axis": "along c", "isotope": "25Mg", "quadrupole_coupling_size_MHz": 2.19, "highest_NQR_line_MHz": 0.657}, "Mg3": {"Vzz_1e21_V_per_m2": 0.42, "asymmetry": 0.0, "Vzz_axis": "along c", "isotope": "25Mg", "quadrupole_coupling_size_MHz": 2.01, "highest_NQR_line_MHz": 0.603}, "O1": {"Vzz_1e21_V_per_m2": -2.01, "asymmetry": 0.0, "isotope": "17O", "quadrupole_coupling_size_MHz": 1.24, "highest_NQR_line_MHz": 0.373}, "O2": {"Vzz_1e21_V_per_m2": 13.0, "asymmetry": 0.0, "isotope": "17O", "quadrupole_coupling_size_MHz": 8.04, "highest_NQR_line_MHz": 2.41}, "O3": {"Vzz_1e21_V_per_m2": 13.4, "asymmetry": 0.0, "isotope": "17O", "quadrupole_coupling_size_MHz": 8.32, "highest_NQR_line_MHz": 2.5}, "O4": {"Vzz_1e21_V_per_m2": 13.5, "asymmetry": 0.0, "isotope": "17O", "quadrupole_coupling_size_MHz": 8.37, "highest_NQR_line_MHz": 2.51}, "O5": {"Vzz_1e21_V_per_m2": 13.0, "asymmetry": 0.0, "isotope": "17O", "quadrupole_coupling_size_MHz": 8.03, "highest_NQR_line_MHz": 2.41}, "H1": {"Vzz_1e21_V_per_m2": 4.42, "asymmetry": 0.0, "isotope": "2H", "quadrupole_coupling_size_MHz": 0.306, "highest_NQR_line_MHz": 0.229}, "H2": {"Vzz_1e21_V_per_m2": 4.59, "asymmetry": 0.0, "isotope": "2H", "quadrupole_coupling_size_MHz": 0.317, "highest_NQR_line_MHz": 0.238}, "H3": {"Vzz_1e21_V_per_m2": 4.48, "asymmetry": 0.0, "isotope": "2H", "quadrupole_coupling_size_MHz": 0.31, "highest_NQR_line_MHz": 0.232}, "H4": {"Vzz_1e21_V_per_m2": 4.42, "asymmetry": 0.0, "isotope": "2H", "quadrupole_coupling_size_MHz": 0.306, "highest_NQR_line_MHz": 0.229}}}, "structure": {"cell": {"a": 3.101, "c": 21.171}, "sites": [["Mg", "1a", 0, 0, 0], ["Mg", "2c", 0, 0, 0.2188], ["Mg", "2d", "1/3", "2/3", 0.4431], ["O", "1b", 0, 0, 0.5], ["O", "2d", "1/3", "2/3", 0.0494], ["O", "2d", "1/3", "2/3", 0.268], ["O", "2d", "1/3", "2/3", 0.606], ["O", "2d", "1/3", "2/3", 0.8306], ["H", "2d", "1/3", "2/3", 0.0947], ["H", "2d", "1/3", "2/3", 0.3133], ["H", "2d", "1/3", "2/3", 0.6514], ["H", "2d", "1/3", "2/3", 0.876]], "relaxed_in": "r²SCAN+rVV10", "starting_structure": "a calculated one from the Materials Project"}, "ground_state": {"method": "r²SCAN+rVV10", "program": "dft", "energy_above_hull_meV_per_atom": 10, "magnetic_order": "none"}, "run_times": {"this_property": ["r²SCAN+rVV10 single point with electric field gradients (22 atoms, 288 k-points): 8 s on 16 vCPUs (Intel Xeon)."]}}